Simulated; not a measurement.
{"formula": "C14H14BrN", "space_group": "P-1", "property": "orbital make-up of the electronic states", "method": {"name": "r²SCAN+rVV10, with Löwdin's projections of the states", "program": "our DFT code", "known_error": "In our tests on 61 crystals, our DFT code and VASP agreed within 0.05 eV on a centre and 1 point on a share nine times in ten, but another choice of orbitals often changes a share by 10 to 60% of itself, and typically moves a centre by 0.1 eV, or by 0.3 for an early metal's d and 0.7 for a metal's p."}, "notes": ["Our DFT code projects the states on free atoms' orbitals, made orthogonal by Löwdin's method, and our own script averages over energy, so counts and shares are approximate.", "A shell's centre is the mean energy of the middle 80% of its filled states, over all its element's atoms, and its marks are the means around their 10% and 90% points. Its count includes its share of the bonds, so a formally empty shell has one too.", "What a shell has below the lowest energy that is counted, as in the 2s bands of N, O and F, is left out, so its count can be short.", "Energies are from the valence-band top, and states are counted down to −12 eV. A shell may have gaps between its marks, so its centre is a mean and needn't be a level. Weight in a distant band can pull a mark far out, and the centre too.", "The shares of the highest filled and the lowest empty state are means over any states that are degenerate with them. Those within 0.3 eV can differ, since a flatter band nearby can outweigh that state.", "The rest of the states lies in shells that aren't named, such as most elements' outer s, or in no orbital, as between the atoms.", "These states are calculated without spin–orbit coupling, which would split Br 4p.", "The remaining notes are on the crystal's structure and ground state.", "In a crystal of molecules, the gap in r²SCAN+rVV10 was typically 35 to 45% narrower than by G₀W₀ in our tests."], "structure": {"cell": {"a": 7.246, "b": 7.856, "c": 10.295, "alpha": 84.42, "beta": 78.32, "gamma": 78.87}, "sites": [["C", "2i", 0.006, 0.0802, 0.2763], ["C", "2i", 0.1162, 0.7392, 0.5502], ["C", "2i", 0.1609, 0.1462, 0.3307], ["C", "2i", 0.1551, 0.4644, 0.7432], ["C", "2i", 0.1714, 0.783, 0.6763], ["C", "2i", 0.1763, 0.3172, 0.8292], ["C", "2i", 0.1887, 0.6243, 0.7734], ["C", "2i", 0.2318, 0.3262, 0.9492], ["C", "2i", 0.2424, 0.6283, 0.896], ["C", "2i", 0.2646, 0.483, 0.9834], ["C", "2i", 0.2881, 0.6898, 0.4513], ["C", "2i", 0.2934, 0.6083, 0.3261], ["C", "2i", 0.3713, 0.8304, 0.6216], ["C", "2i", 0.4319, 0.7434, 0.4921], ["H", "2i", 0.0147, 0.0458, 0.6734], ["H", "2i", 0.0399, 0.0674, 0.1693], ["H", "2i", 0.1128, 0.454, 0.6495], ["H", "2i", 0.1499, 0.1954, 0.802], ["H", "2i", 0.1935, 0.688, 0.2683], ["H", "2i", 0.225, 0.2429, 0.2605], ["H", "2i", 0.25, 0.2125, 0.017], ["H", "2i", 0.2775, 0.0424, 0.3505], ["H", "2i", 0.2478, 0.4822, 0.3488], ["H", "2i", 0.3072, 0.4929, 0.0768], ["H", "2i", 0.361, 0.9719, 0.6048], ["H", "2i", 0.4366, 0.5911, 0.265], ["H", "2i", 0.4729, 0.7869, 0.688], ["H", "2i", 0.4228, 0.2686, 0.5639], ["N", "2i", 0.0621, 0.2285, 0.4555], ["Br", "2i", 0.2895, 0.8385, 0.9525]], "relaxed_in": "r²SCAN+rVV10", "starting_structure": "a measured one from the Crystallography Open Database"}, "values": {"filled_shells": {"C 2p": {"electrons_per_atom": 2.8, "centre_eV": -4.56, "lower_mark_eV": -8.8, "upper_mark_eV": -1.1}, "H 1s": {"electrons_per_atom": 0.7, "centre_eV": -5.26, "lower_mark_eV": -9.9, "upper_mark_eV": -2.5}, "N 2p": {"electrons_per_atom": 3.5, "centre_eV": -2.67, "lower_mark_eV": -7.1, "upper_mark_eV": -0.4}, "Br 4p": {"electrons_per_atom": 5.0, "centre_eV": -2.43, "lower_mark_eV": -5.5, "upper_mark_eV": -0.9}}, "shares_within_0.3_eV_of_the_valence_band_top_percent": {"C 2p": 59, "N 2p": 26, "H 1s": 12, "Br 4p": 1, "the rest": 2}, "shares_within_0.3_eV_of_the_conduction_band_bottom_percent": {"C 2p": 64, "N 2p": 21, "H 1s": 7, "Br 4p": 1, "the rest": 7}, "shares_of_the_highest_filled_state_percent": {"C 2p": 60, "N 2p": 25, "H 1s": 12, "Br 4p": 1, "the rest": 2}, "shares_of_the_lowest_empty_state_percent": {"C 2p": 64, "N 2p": 20, "H 1s": 8, "Br 4p": 1, "the rest": 7}}, "ground_state": {"method": "r²SCAN+rVV10", "program": "our DFT code", "energy_above_hull_meV_per_atom": 226, "magnetic_order": "none"}, "notes_on_the_results": {"notes": ["The remaining notes are on the crystal's structure and ground state.", "Its volume ends 6% smaller than in the measured structure from which it began. The calculation leaves out thermal and zero-point expansion."]}, "run_times": {"this_property": ["Our DFT code, r²SCAN+rVV10 single point with density of states (60 atoms, 48 k-points, 384-point k-mesh for the density of states): 2.0 min on 16 vCPUs (AMD EPYC)."]}}